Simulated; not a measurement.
{"film": "borophosphosilicate glass with three B and two P to 14 Si", "guest": "Cd", "method": "Plane-wave PAW DFT in our DFT code, at Γ, in fixed periodic cells with one added atom of the guest. Many starts were proposed by a learned potential, and r²SCAN found every structure here, with a cutoff of 330 eV, coarse grids and a held total spin. Energies are single points at those structures, with a free spin and the program's search for lower electronic states, in r²SCAN, r²SCAN+rVV10 and PBEsol at 570 eV, and in HSE06 and DD-PBE0 at 510 eV. (The cutoffs are smooth, and the program's warnings quote their upper ends, 10% higher.) Another method may prefer another site, spin or path than r²SCAN's. DD-PBE0 is PBE0 with 1/ε∞ of exact exchange, here 0.46. A full shell with a wide gap was tested for a magnetic state only in r²SCAN. There is no spin–orbit coupling, and no thermal or zero-point term. A cell's highest filled and lowest empty Kohn–Sham levels are given where they lie at the guest, shifted for its images, which can put them outside the gap.", "cells": "The film is modelled by 5 periodic cells, with no surface, which were chosen from 12 for a low energy and a wide gap. Each was built from chosen groups, with no dangling bond, by Wooten, Winer and Weaire's bond switching on our own rough springs, at a chosen 2.18 g/cm³, so its chemistry is assumed, and a deposited film has more defects. The learned potential PET-MAD-S 1.6 then relaxed each, with or without a brief anneal, and kept whichever of 40 or more local disturbances lowered it, and r²SCAN+rVV10 relaxed it to zero stress. This record uses 2 of them.", "check_against_measurements": "We found no measured energy of solution or charge level to check these against. Ten ions' bonds in silica, two silicate glasses and As₂Se₃ were a mean of 3.7% from those in X-ray absorption, and mostly too long, which missed our mark of 3%. The measured ions have compensating charges nearby, which these lack, and six are in a glass of another composition.", "known_errors": "Cells scatter by a median 0.14 eV, and in 10 trials another seed's first search moved the stablest energy by a mean of 0.15 eV (each about 6% of a typical one), and at worst by 0.65 eV. In cells four times as large, 9 energies at charge +1 moved by a mean of 0.02 eV (about 1%), 16 at +2 by 0.10 eV (2%), and 10 at higher charges by 0.25 eV (5%), and at worst by 0.53 eV. About a tenth of charged sites have a potential that is centred away from the guest, and can be further off. VASP's r²SCAN, at the same structures, differed from 21 energies of solution by a mean of 0.04 eV (1.5%). A search twice as hard found a site over 0.1 eV lower for 16 of 81 charges, and ended that much higher for 3. Real films have rarer and deeper sites, and other defects, than a few small cells do, and their density may differ.", "film_alone": {"atoms_in_a_cell": {"Si": 28, "B": 6, "P": 4, "O": 75}, "density_g_per_cm3": 2.26, "r²SCAN_permittivity_at_Γ_as_a_median_of_three_cells": {"static": 3.95, "optical": 2.19}, "gap_at_Γ_eV": {"r²SCAN": 5.89, "r²SCAN+rVV10": 5.76, "PBEsol": 5.25, "HSE06": 7.01, "DD-PBE0": 9.91}}, "definitions": "An energy of solution is that of moving one atom from its own crystal (hcp Cd, relaxed in each semilocal method on a dense mesh), or from the vacuum, to the lowest site found in a cell. Any electrons go to or from the middle of that method's gap. A real contact sets another Fermi level, and each eV higher adds the charge × 1 eV, so a negative energy needn't mean that the metal dissolves. A charge is the whole cell's, and needn't be the guest's oxidation state. Its images are corrected by Kumagai and Oba's scheme. Charges from 0 to +2 were tried. A learned potential relaxed over 100 starts in a cell, in its voids and its bonds, and at each charge r²SCAN relaxed the lowest few and some others. The guest replaces no atom, so a slow reaction with the film could end lower. A charge has values only if r²SCAN leaves no loose electron, hole or spin in the film in at least half of the cells, though the film's own bonds may take up or give a pair of electrons. A level under 0 or over the gap lies in a band. Two of the film's atoms count as bonded up to 0.33 Å over their covalent radii's sum, unless both are Si, Ge, B or P and they share two or more N, O or C neighbours. A bond is listed as broken or made only if their distance also changes by over 0.5 Å, and a metal's contacts with metals, Si or Ge aren't listed.", "stablest_charge_at_mid-gap": {"r²SCAN": "0", "r²SCAN+rVV10": "+1", "PBEsol": "0", "HSE06": "+1", "DD-PBE0": "+1"}, "mean_charge_levels_over_the_valence_edge_eV": {"r²SCAN": {"+2/+1": 2.08, "+1/0": 2.94}, "r²SCAN+rVV10": {"+2/+1": 2.07, "+1/0": 2.95}, "PBEsol": {"+2/+1": 1.8, "+1/0": 2.51}, "HSE06": {"+2/+1": 2.95, "+1/0": 3.72}, "DD-PBE0": {"+2/+1": 4.84, "+1/0": 5.78}}, "methods_agree_on": {"the_stablest_charge": false, "the_sign_from_its_crystal": true, "the_sign_from_the_free_atom": false}, "by_charge": {"+1": {"mean_from_its_crystal_eV": {"r²SCAN": 1.1, "r²SCAN+rVV10": 0.97, "PBEsol": 1.42}, "mean_from_the_free_atom_eV": {"r²SCAN": 0.03, "r²SCAN+rVV10": -0.36, "PBEsol": 0.22, "HSE06": 0.12, "DD-PBE0": -0.46}, "r²SCAN_lowest_sites": {"cell 1": {"charge_correction_in_that_eV": 0.41, "film's_bonds_changed": "none", "neighbours_Å": "O 2.29, O 2.36, O 2.65", "guest's_Bader_charge_e": 0.87, "cell's_moment_μB": 1.0, "guest's_Hirshfeld_moment_μB": 0.66, "highest_filled_level": {"over_the_film's_valence_edge_eV": 1.99, "share_on_the_guest": 0.62}, "lowest_empty_level": {"over_the_film's_valence_edge_eV": 3.24, "share_on_the_guest": 0.58}}, "cell 2": {"from_its_crystal_eV": 1.17, "charge_correction_in_that_eV": 0.41, "film's_bonds_changed": "none", "neighbours_Å": "O 2.32, O 2.37", "guest's_Bader_charge_e": 0.84, "cell's_moment_μB": 1.0, "guest's_Hirshfeld_moment_μB": 0.67, "highest_filled_level": {"over_the_film's_valence_edge_eV": 1.92, "share_on_the_guest": 0.63}, "lowest_empty_level": {"over_the_film's_valence_edge_eV": 3.19, "share_on_the_guest": 0.59}, "atoms_within_3.6_Å_of_the_guest_xyz": "O -0.75 -0.86 -2.02; O -0.28 2.22 -0.79; O -2.39 -1.06 0.84; O 1.42 1.11 -2.19; O 0.82 -1.42 2.46; O -0.78 0.63 2.88; P 0.51 2.39 -2.02; P -0.03 -1.74 -2.96; Si -0.32 -0.82 3.43"}}}, "+2": {"mean_from_its_crystal_eV": {"r²SCAN": 1.97, "r²SCAN+rVV10": 1.79, "PBEsol": 2.25}, "mean_from_the_free_atom_eV": {"r²SCAN": 0.9, "r²SCAN+rVV10": 0.46, "PBEsol": 1.05, "HSE06": 0.68, "DD-PBE0": -0.35}, "r²SCAN_lowest_sites": {"cell 1": {"charge_correction_in_that_eV": 1.6, "film's_bonds_changed": "none", "neighbours_Å": "O 2.08, O 2.09, O 2.47, O 2.56, O 2.61", "guest's_Bader_charge_e": 1.48, "cell's_moment_μB": 0, "lowest_empty_level": {"over_the_film's_valence_edge_eV": 2.63, "share_on_the_guest": 0.46}, "atoms_within_3.6_Å_of_the_guest_xyz": "O -1.01 1.46 -1.10; O -0.04 -1.57 1.38; O 2.23 1.05 0.12; O -0.15 -1.66 -1.94; O 2.07 -1.28 -0.94; O -2.33 -1.34 -0.63; Si 3.15 -0.27 -0.27; Si -1.77 -1.61 -2.13; Si 1.41 -1.91 -2.28; P -0.25 -3.05 1.34; P -1.51 2.57 -1.95"}, "cell 2": {"from_its_crystal_eV": 2.17, "charge_correction_in_that_eV": 1.64, "film's_bonds_changed": "none", "neighbours_Å": "O 2.15, O 2.20, O 2.25, O 2.67", "guest's_Bader_charge_e": 1.47, "cell's_moment_μB": 0, "lowest_empty_level": {"over_the_film's_valence_edge_eV": 1.91, "share_on_the_guest": 0.53}}}}}, "doubts": ["Some of these results are doubtful; see the notes after them."], "notes_on_the_results": {"doubts": ["No lower charge than the stablest was tried."]}, "run_times": ["the guest's starting places, by geometry alone, 2 runs: 10 to 12 s each on 4 vCPUs (AMD EPYC 9755).", "relaxations with a learned potential, and not DFT, 12 runs (114 atoms): 3 to 17 s each on one shared H100.", "relaxations at each charge, in r²SCAN at the searches' cutoff, in our DFT code, 2 runs (114 atoms): 90 to 91 s each on one H100.", "single points in r²SCAN, then r²SCAN+rVV10, then PBEsol, with the search for lower states, in our DFT code, 8 runs (113 to 114 atoms): 68 to 252 s each on 8 vCPUs (AMD EPYC, AMD EPYC 9755, Intel Xeon).", "single points in HSE06, then DD-PBE0, with the search for lower states, in our DFT code, 2 runs (113 atoms): 15 to 17 s each on one H200.", "single points in HSE06, then DD-PBE0, with the search for lower states, in our DFT code, 6 runs (114 atoms): 16 to 29 s each on one H100.", "relaxations of the film with the guest taken out, in r²SCAN at the searches' cutoff, in our DFT code, 2 runs (113 atoms): 286 to 319 s each on 4 vCPUs (AMD EPYC 9755).", "the free atom in r²SCAN, in our DFT code (1 atoms): 21 s on 8 vCPUs (AMD EPYC).", "the free atom in r²SCAN+rVV10, in our DFT code (1 atoms): 33 s on 8 vCPUs (AMD EPYC).", "the free atom in PBEsol, in our DFT code (1 atoms): 8 s on 8 vCPUs (AMD EPYC).", "the free atom in HSE06, in our DFT code (1 atoms): 29 s on 8 vCPUs (AMD EPYC).", "the free atom in DD-PBE0, in our DFT code (1 atoms): 74 s on 8 vCPUs (AMD EPYC 9755).", "the guest's own crystal, relaxed in r²SCAN, in our DFT code (2 atoms): 21 s on 8 vCPUs (AMD EPYC).", "the guest's own crystal, relaxed in r²SCAN+rVV10, in our DFT code (2 atoms): 26 s on 8 vCPUs (AMD EPYC).", "the guest's own crystal, relaxed in PBEsol, in our DFT code (2 atoms): 16 s on 8 vCPUs (AMD EPYC)."]}